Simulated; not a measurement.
{"formula": "Ba3Sc2O5S", "space_group": "P4/mmm", "property": "barrier to an ion's migration", "of": {"ion": "Ba", "charge": 2, "mechanism": "interstitial", "path": "the easiest that leads in all three directions"}, "method": {"name": "r²SCAN in a supercell, on paths from nudged elastic bands in the learned potential PET-MAD", "program": "The DFT code, with UPET 0.3.1 and ASE 3.30 for the paths", "known_error": "For insulators' own interstitials we have compared only four barriers with measurements, and plain r²SCAN was 0.2 to 0.4 eV too low for F in three fluorites, and 0.06 for Ag in AgBr; the highest of those barriers is about 1.0 eV."}, "notes": ["The barrier is the least energy, above the lowest form of one isolated interstitial, at which the hops that were found join into one network in three directions. The energy to make the interstitial, its binding to other defects, and zero-point motion are left out.", "The supercell has 88 atoms and repeats every 11.7 Å, with the crystal's lattice held. The interstitial is made by adding Ba²⁺, against a uniform background charge, so no polaron goes with it.", "The potential's own figures and the hops' lengths come from structures that the learned potential PET-MAD relaxed and DFT didn't. The potential was trained on r²SCAN, and has no notion of charge.", "Within one search, any second potential only recalculates the energies, with no atom moved, and its figures aren't given here.", "An element's sites are numbered in the order in which the structure lists them.", "The search follows a limited number of forms and hops, and can miss a lower path.", "Fixed settings of the search for hops, unless a run says otherwise: BFGS relaxes the defect's forms to 0.015 eV/Å or for 150 steps, whichever comes first. Each hop is first relaxed halfway along, in up to 5 of the roomiest ways past the atoms in between. Only hops that may bear on a barrier, and a few more, get a band, by one of those ways. Another way gets one only if its middle lies below that band's top, so a lower way can be missed. A band starts with 5 to 9 images between its ends, and has springs of 1 eV/Å² and the improved tangent. FIRE moves it to 0.3 eV/Å or for 25 steps, and then, with its top image climbing and looser limits for the others, to 0.04 eV/Å or for 80 steps. A band that passes a resting place is split there. A top image that hasn't settled is then moved on its own, by BFGS. A hop is given up if its ends relax to other places, if over 0.12 eV/Å is left on its top image, or if an atom jumps over 2.2 Å between images. In a larger cell BFGS relaxes each form and saddle to 0.01 eV/Å or for 110 steps, with a saddle kept from moving along its unstable mode, or along its band if none is found. It counts as lost there if its fastest atom's distance to one of its 4 nearest neighbours changes by over 0.3 Å. Any band still running 120 minutes into the search is stopped, and so is any relaxation at 180 minutes.", "Fixed settings of the denser bands in PET-MAD: up to 12 hops that still have no saddle, and may decide the easiest path or the barrier that was asked for, get such bands from two starts, and keep the lower. Those have 7 to 35 images between their ends, whatever number the run has set, and springs of 5 eV/Å². FIRE moves them whole for up to 250 steps, and only then do their top images climb, by BFGS. They are given up 220 minutes into the search, and in this potential the search's other two limits on time are 180 minutes longer than usual.", "Fixed settings of DFT's correction of a hop: it takes up to 10 quasi-Newton steps, which start from the potential's force constants and move no atom over 0.2 Å. They end once the next is predicted to change the energy by under 0.02 eV, or 0.06 after the last that is allowed, and that change is added. A saddle whose first forces reach 0.15 eV/Å (rms) is also tested by a step off it, if any step is left.", "The remaining notes are on the crystal's structure and ground state.", "The gap in r²SCAN is typically 20 to 30% too narrow, by our tests."], "caution": "Some of these results are doubtful; see the notes after them.", "structure": {"cell": {"a": 4.145, "c": 11.433}, "sites": [["Ba", "1a", 0, 0, 0], ["Ba", "2g", 0, 0, 0.3479], ["Sc", "2h", 0.5, 0.5, 0.1733], ["O", "1c", 0.5, 0.5, 0], ["O", "4i", 0, 0.5, 0.1979], ["S", "1d", 0.5, 0.5, 0.5]], "relaxed_in": "r²SCAN", "starting_structure": "a calculated one, made by putting other elements into a structure from the Materials Project or the Crystallography Open Database and relaxing it with the learned potential PET-OMat"}, "values": {"barrier_in_all_three_directions_eV": 2.7, "hops_calculated_in_DFT": [{"between": "form E and form E", "atoms_move_by_Å": [2.34, 2.33], "saddle_above_the_lowest_form_eV": 2.3}, {"between": "form B and form E", "length_Å": 3.55, "direction": "along ⟨102⟩", "saddle_above_the_lowest_form_eV": 2.7}], "energy_above_the_lowest_form_eV": {"form A": 0.0, "form B": 0.13}, "neighbours_of_the_moving_ion": {"at_the_limiting_saddle": "4 O at 2.28 to 2.52 Å and 3 Sc at 2.75 to 3.17 Å", "nearest_other_atom_there": "Ba at 2.94 Å", "nearest_O_there_had_they_not_moved": "1.66 to 2.57 Å"}, "by_the_learned_potential_alone": {"barrier_in_all_three_directions_without_size_correction_eV": 2.86, "energies_along_the_limiting_hop_without_size_correction_eV": [0.25, 0.24, 0.17, 0.06, 0.0, 0.36, 1.02, 2.27, 2.86, 2.14, 1.74, 2.03, 2.39, 2.76, 2.19], "limiting_hop_bows_by_Å": 2.2}}, "ground_state": {"method": "r²SCAN", "program": "dft", "energy_above_hull_meV_per_atom": 0, "magnetic_order": "none"}, "notes_on_the_results": {"notes": ["As the potential relaxes it in this supercell, without DFT, the interstitial can rest in several forms. Form A is a pair of Ba atoms 2.99 Å apart, in place of one on a site of Ba2. Form B, which is 0.25 eV higher, is at (0.31, 0.50, 0.38), with 3 O at 2.60 to 2.84 Å, 1 S at 2.68 Å and 1 Sc at 2.73 Å (1 atom of S has moved 1.1 Å). Form C, which is 0.89 eV higher, is at (0.00, 0.50, 0.44), with 1 O at 2.45 Å, 2 S at 2.72 to 2.76 Å and 4 Ba at 3.01 to 3.34 Å. Form D, which is 1.74 eV higher, is a pair of Ba atoms 2.77 Å apart, in place of one on a site of Ba1. Form E, which is 2.19 eV higher, is at (0.17, 0.50, 0.07), with 2 O at 2.32 to 2.36 Å, 4 more O at 2.72 to 2.86 Å, 3 Sc at 2.80 to 3.28 Å and 2 Ba at 3.00 Å (1 atom of Sc has moved 1.2 Å). Form F is 2.33 eV higher.", "The path also needs 1 other kind of hop, with a lower saddle, which this calculation left to the potential. As the potential relaxes it, the path of the 2.70 eV hop bows 2.2 Å, so there may be other ways between its ends, which weren't followed.", "The barrier isn't corrected for the strain between the defect and its periodic copies, which is often worth 0.1 eV. The potential's correction, from a cell of 176 atoms (14.1 Å), wasn't applied, since not every form and saddle could be followed into that cell. With the larger cell's energies, the potential's own barrier would go from 2.86 to 2.77 eV. No elastic band was run there, and its forms and saddles were only relaxed again, so one of them may have turned into another.", "In the potential, and before any correction for the cell's size, the limiting hop has a resting place on the way, 1.12 eV below the saddle.", "On the potential's interstitial and saddle, r²SCAN found forces of 0.10 eV/Å (rms). Relaxing them in r²SCAN moved atoms by up to 0.11 Å. That took 1 step for the interstitial and 1 step for the saddle.", "Of 40 candidate hops, the potential has a finished band for 18. The search dropped 18 of the 40 beforehand, for lying over about 5 eV halfway or for sliding to another resting place. With no correction for the cell's size, it has the limiting hop's top at 2.86 eV. The lowest hops that this calculation left to the potential are one from form B to form B, of 1.14 Å in the ab plane, with its top at 0.25 eV; one from form A to form B, in which 2 atoms move together, by 2.52 and 1.52 Å, at 0.65 eV; one from form A to form A, in which the interstitial only turns in place, 2 atoms moving by 2.12 and 2.11 Å, at 0.65 eV. Those with no finished band include one from form B to form B, of 1.61 Å in the ab plane, whose roughly relaxed middle lies at 0.24 eV.", "The limiting hop has another hump, at 2.76 eV in the potential, which DFT didn't calculate, so the barrier may be higher.", "The easiest path, which crosses the crystal in the ab plane, takes 0.12 eV, by a calculation that rests partly on structures which only the potential PET-OMat relaxed."]}, "run_times": {"this_property": ["The learned potential PET-MAD, relaxations and nudged elastic bands for an interstitial's hops, then single points of the smaller cell in PET-OMat (89 atoms, at least 18 paths, minima and saddles relaxed again with 177 atoms): 2.8 h on 16 vCPUs (Intel Xeon).", "The learned potential PET-MAD, finite-difference Hessian to precondition DFT's steps, 4 runs (89 atoms): 1.8 to 2.4 min each on 4 vCPUs (AMD EPYC), summing to 8.3 min.", "r²SCAN single point, 8 runs (89 atoms, 1 k-point, charged cell): 29 to 41 s each on 4 vCPUs, summing to 4.4 min.", "Together these used 46 vCPU-hours."]}}